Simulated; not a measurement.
{"material": "P6₃/mmc Ti(0001) on P-6m2 NbN(10-11)", "family": "joints between two conductors", "design": {"substrate": "NbN P-6m2", "film": "Ti", "fit": 1}, "method": "One abrupt interface between two stoichiometric slabs in vacuum, at 0 K, with the film strained to the substrate. Indices are on the axes of each space group's standard setting. Each crystal was relaxed beforehand in r²SCAN+rVV10 in VASP. The learned potential PET-MAD ranked its faces and endings, and with D3 chose the arrangement, and but for magnetic metals and some other magnets set the film's thinning and inner displacements and each slab's far face, which DFT holds as they are. r²SCAN+rVV10 in our DFT code (PAW, 480 eV, dipole correction) relaxed up to 6 Å on each side of the interface, and the same atoms of each slab alone, for up to three pairs of endings. The values are those of the pair with the highest work of separation less the cost of its two cuts, which is the potential's less what the bare slabs gain in DFT.", "check_against_measurements": {"summary": "The works were compared with published values for 30 pairs. The 6 pairs of solid elements, whose values rest on estimated surface energies, were 0.27 J/m² off (root mean square), but the 24 of a metal on a carbide, nitride or boride, mostly measured as liquid drops and then raised by 28% (the median by which the solid metals' calculated surface energies exceed their liquids' measured surface tensions), were 1.3 J/m² too high on average, and their differences hardly beat predicting none (1.15 against 1.26 J/m²). The work functions of 41 faces, nearly all of elements, were 0.31 eV off, and 0.11 eV too low on average. Works between other compounds, and the distance, are unchecked. About a fifth of the library was added after this comparison: most of its magnets, ordered alloys and semimetals, every crystal of over 24 atoms, and those with Pr, Nd or a noble gas.", "properties": {"work of separation": {"bar": "missed, with an error in a change of 1.18 J/m², against a bar of 0.45 and 1.44 for predicting no change", "least_change_taken_as_resolved": "1.45 J/m²"}, "contact potential": {"bar": "missed, with an error in a change of 0.41 eV, against a bar of 0.30 and 0.82 for predicting no change", "least_change_taken_as_resolved": "0.45 eV"}}}, "warnings": ["Nothing tests how far the two crystals would react in time, or whether this interface could be grown. Other faces, endings or oxygen contents can give very different values."], "substrate": {"formula": "NbN", "space_group": "P-6m2", "lattice_lengths_A": [2.948, 2.948, 2.873], "face": "(10-11)", "cells_in_the_ending": 1, "outer_planes_before_relaxing": "Nb, N at 0.3 Å, Nb at 1.9 Å, N at 2.2 Å", "on_the_relaxed_bare_face": "each element's outermost atom lies at a depth of 0.0 Å for Nb and 0.3 Å for N", "bare_work_function_eV": 3.59}, "film": {"formula": "Ti", "space_group": "P6_3/mmc", "lattice_lengths_A": [2.93, 2.93, 4.638], "face": "(0001)", "cells_in_the_ending": 1, "outer_planes_before_relaxing": "Ti, Ti at 2.3 Å", "note": "The lattice lengths are the unstrained crystal's, and the bare levels the strained film's.", "bare_work_function_eV": 4.65}, "fit": "6 cells of Ti(0001) on 4 of NbN(10-11), with [11-20] along [1-210], in 45.3 Å² and 86 atoms; the film is strained by +1.0% and +0.6% in the plane and −0.4% along its normal", "values": {"work_of_separation_J_per_m2": 4.17, "shortest_distance_across_A": 2.2, "contact_potential_eV": 1.05}, "standard_errors": {}, "definitions": {"work_of_separation_J_per_m2": "The energy to part the interface into two relaxed slabs, with the film still strained.", "shortest_distance_across_A": "The shortest distance between an atom of the substrate and one of the film.", "contact_potential_eV": "The film's work function less the substrate's, on the bare faces that join."}, "search": ["the learned potential PET-MAD, with D3's dispersion, relaxed 32 placings, and has a work of separation of 4.80 J/m² for this one", "NbN ends, before relaxing and in one cell of its face, in Nb, N at 0.3 Å, Nb at 1.9 Å, N at 2.2 Å", "Ti ends, before relaxing and in one cell of its face, in Ti, Ti at 2.3 Å"], "other_endings": [], "bonding": "shortest distance across 2.20 Å (Ti–N, the film's atom first); contacts within 1.17 times their covalent radii and 0.7 Å of both atoms' shortest: Ti–N 8.8 per nm² at 2.20–2.24 Å, Ti–Nb 22.1 per nm² at 2.68–3.25 Å", "structure": {"cell_A": [[2.948, 0.0, 0.0], [0.0, 15.373, 0.0], [0.0, 0.0, 36.0]], "symbols": "N Nb N Nb N Nb N Nb N Nb N Nb N Nb N Nb N Nb N Nb N Nb N Nb N Nb N Nb N Nb N Nb N Nb N Nb N Nb N Nb N Nb N Nb N Nb N Nb N Nb N Nb N Nb N Nb Ti Ti Ti Ti Ti Ti Ti Ti Ti Ti Ti Ti Ti Ti Ti Ti Ti Ti Ti Ti Ti Ti Ti Ti Ti Ti Ti Ti Ti Ti", "substrate_atoms": 56, "positions_from_the_learned_potential_A": [[0.0, 10.57, 6.56], [1.48, 9.09, 6.8], [0.0, 8.53, 8.38], [0.0, 10.72, 8.68], [1.47, 10.22, 10.3], [0.0, 8.59, 10.61], [1.47, 8.08, 12.2], [1.47, 10.29, 12.52], [2.93, 9.78, 14.11], [1.45, 8.14, 14.44], [1.46, 11.49, 15.97], [2.91, 9.84, 16.36], [1.38, 9.4, 17.95], [2.84, 7.69, 18.32], [1.47, 14.41, 6.56], [0.01, 12.94, 6.8], [1.48, 12.38, 8.38], [1.48, 14.57, 8.68], [0.0, 14.07, 10.3], [1.48, 12.43, 10.61], [2.95, 11.92, 12.2], [-0.0, 14.13, 12.52], [1.48, 13.63, 14.11], [2.94, 11.99, 14.42], [0.03, 15.33, 16.03], [1.49, 13.69, 16.36], [0.02, 13.22, 17.94], [1.49, 11.56, 18.16], [0.0, 2.88, 6.56], [1.48, 1.41, 6.8], [0.0, 0.85, 8.38], [0.0, 3.04, 8.68], [1.47, 2.54, 10.3], [0.0, 0.9, 10.61], [1.47, 0.39, 12.2], [1.47, 2.6, 12.52], [0.01, 2.09, 14.11], [1.49, 0.45, 14.44], [1.48, 3.8, 15.96], [0.03, 2.15, 16.36], [1.56, 1.71, 17.95], [0.1, 0.01, 18.32], [1.47, 6.73, 6.56], [0.01, 5.25, 6.8], [1.48, 4.69, 8.38], [1.48, 6.88, 8.68], [0.0, 6.38, 10.3], [1.48, 4.75, 10.61], [2.95, 4.24, 12.2], [-0.0, 6.44, 12.52], [1.47, 5.94, 14.11], [0.0, 4.3, 14.42], [2.91, 7.65, 16.03], [1.45, 6.01, 16.36], [2.92, 5.53, 17.94], [1.46, 3.87, 18.16], [2.21, 7.78, 29.44], [0.74, 8.63, 27.28], [2.22, 7.77, 24.93], [0.47, 8.86, 22.76], [1.69, 7.5, 20.89], [0.74, 10.34, 29.44], [2.21, 11.19, 27.28], [0.74, 10.34, 24.93], [1.98, 11.28, 22.31], [0.94, 9.79, 20.07], [2.21, 12.9, 29.44], [0.74, 13.76, 27.28], [2.22, 12.9, 24.93], [0.56, 13.64, 22.78], [2.88, 12.95, 20.09], [0.74, 0.09, 29.44], [2.21, 0.95, 27.28], [0.74, 0.09, 24.93], [2.48, 1.17, 22.76], [1.25, 15.19, 20.89], [2.21, 2.65, 29.44], [0.74, 3.51, 27.28], [2.22, 2.65, 24.93], [0.96, 3.6, 22.32], [1.98, 2.1, 20.07], [0.74, 5.21, 29.44], [2.21, 6.07, 27.28], [0.74, 5.21, 24.93], [2.39, 5.96, 22.78], [0.06, 5.26, 20.09]], "relaxed_positions_A": [[0.0, 10.57, 6.56], [1.48, 9.09, 6.8], [0.0, 8.53, 8.38], [0.0, 10.72, 8.68], [1.47, 10.22, 10.3], [0.0, 8.59, 10.61], [1.47, 8.08, 12.2], [1.47, 10.29, 12.52], [2.94, 9.78, 14.1], [1.46, 8.14, 14.43], [1.46, 11.48, 15.97], [2.92, 9.83, 16.34], [1.38, 9.38, 17.96], [2.88, 7.67, 18.3], [1.47, 14.41, 6.56], [0.01, 12.94, 6.8], [1.48, 12.38, 8.38], [1.48, 14.57, 8.68], [0.0, 14.07, 10.3], [1.48, 12.43, 10.61], [2.95, 11.92, 12.2], [0.0, 14.13, 12.52], [1.47, 13.62, 14.11], [2.94, 11.98, 14.41], [0.02, 15.32, 16.02], [1.47, 13.68, 16.34], [-0.01, 13.2, 17.93], [1.47, 11.55, 18.16], [0.0, 2.88, 6.56], [1.48, 1.41, 6.8], [0.0, 0.85, 8.38], [0.0, 3.04, 8.68], [1.47, 2.54, 10.3], [0.0, 0.9, 10.61], [1.47, 0.39, 12.2], [1.47, 2.6, 12.52], [0.01, 2.09, 14.1], [1.49, 0.45, 14.43], [1.49, 3.79, 15.97], [0.03, 2.14, 16.34], [1.57, 1.69, 17.96], [0.06, -0.01, 18.3], [1.47, 6.73, 6.56], [0.01, 5.25, 6.8], [1.48, 4.69, 8.38], [1.48, 6.88, 8.68], [0.0, 6.38, 10.3], [1.48, 4.75, 10.61], [2.95, 4.24, 12.2], [0.0, 6.44, 12.52], [1.47, 5.94, 14.11], [0.01, 4.3, 14.41], [2.93, 7.64, 16.02], [1.47, 6.0, 16.34], [2.96, 5.51, 17.93], [1.48, 3.86, 18.16], [2.2, 7.67, 29.47], [0.73, 8.52, 27.31], [2.21, 7.66, 24.96], [0.63, 8.68, 22.8], [1.97, 7.56, 20.83], [0.73, 10.23, 29.47], [2.2, 11.09, 27.31], [0.74, 10.23, 24.96], [2.19, 11.11, 22.54], [0.91, 9.79, 20.11], [2.2, 12.79, 29.47], [0.73, 13.65, 27.31], [2.21, 12.79, 24.96], [0.82, 13.58, 22.75], [2.78, 12.88, 20.09], [0.73, -0.02, 29.47], [2.2, 0.84, 27.31], [0.74, -0.02, 24.96], [2.31, 0.99, 22.8], [0.98, 15.25, 20.83], [2.2, 2.54, 29.47], [0.73, 3.4, 27.31], [2.21, 2.54, 24.96], [0.76, 3.43, 22.54], [2.03, 2.1, 20.11], [0.73, 5.11, 29.47], [2.2, 5.96, 27.31], [0.74, 5.1, 24.96], [2.13, 5.9, 22.75], [0.17, 5.19, 20.09]], "largest_force_eV_per_A": 0.038}, "run_times": ["structure search with the learned potential PET-MAD and D3 (86 atoms): 199 s on 16 vCPUs (AMD EPYC).", "r²SCAN+rVV10 relaxation of a slab in our DFT code, 3 runs (30 to 86 atoms): 95 to 464 s each on 16 vCPUs (AMD EPYC, Intel Xeon).", "r²SCAN+rVV10 single point of a slab in our DFT code, 3 runs (30 to 86 atoms): 24 to 180 s each on 16 vCPUs (AMD EPYC)."]}